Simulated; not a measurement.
{"formula": "Sr5Rh3", "space_group": "P6_3/mcm", "property": "relaxed structure and formation energy", "method": {"name": "r²SCAN", "program": "dft", "known_error": "On alloys and other crystals with few anions or none in our tests, it missed measured formation enthalpies by 0.05 eV per atom and volumes by 1.5% on average. Its competing phases and elements may have used any of our builds. Put on one zero, their energies agreed within 0.13 meV per atom in nine of ten, but about one magnetic run in fifty ended in another state."}, "notes": ["A learned potential took the relaxation's first steps, and DFT finished it. No distortion of lower symmetry was looked for, except any that an order of spins or orbitals brings, so the crystal may be unstable against one.", "The hull is built from a list of measured and predicted phases of these elements, in the same method. Most of those were relaxed by a learned potential and then loosely by DFT, which in a few left the potential's cell as it was.", "In our tests the cohesive energies of 22 transition metals missed by 0.4 eV per atom on average, and a compound carries its elements' errors in proportion.", "The states at the Fermi level are averaged over about 0.1 eV.", "A label such as Sr1 counts that element's sites, in the structure's order.", "The formation energy is relative to fcc Sr (ferromagnetic in r²SCAN, unlike the real metal; the moments lower that metal by about 8 meV per Sr atom) and fcc Rh.", "Our list of phases has no other structure of this formula, so none was compared."], "values": {"formation_energy_eV_per_atom": -0.133, "energy_above_hull_meV_per_atom": 82, "cohesive_energy_eV_per_atom": 3.29, "band_gap_eV": 0.0, "states_at_fermi_level_per_eV_per_atom": 0.5, "unenhanced_sommerfeld_coefficient_mJ_per_K2_per_mol_of_atoms": 1.19, "density_g_per_cm3": 5.41, "volume_Å3_per_atom": 28.68, "magnetic_order": "none", "dimensions_of_bonding": 3, "is_polar": false, "nearest_neighbours_Å": {"Sr–Rh": 3.04}, "neighbours": {"Sr1": "6 Rh at 3.21 Å and 8 Sr (2 at 3.42 and 6 at 3.69 Å)", "Sr2": "5 Rh (3 at 3.04 and 2 at 3.59 Å) and 4 Sr at 3.69 Å", "Rh": "9 Sr (3 at 3.04, 4 at 3.21 and 2 at 3.59 Å)"}, "shortest_distances_of_other_pairs_Å": {"Rh–Rh": 3.93}, "lowest_mixture_of_other_formulas": [{"formula": "Sr5Rh2", "space_group": "C2/c", "share_of_atoms": 0.766, "formation_energy_eV_per_atom": -0.195, "structure_is_from": "Alexandria"}, {"formula": "SrRh2", "space_group": "Fd-3m", "share_of_atoms": 0.234, "formation_energy_eV_per_atom": -0.278, "structure_is_from": "the Materials Project"}], "energy_above_that_mixture_meV_per_atom": 82}, "structure": {"cell": {"a": 8.804, "c": 6.834}, "sites": [["Sr", "4d", "1/3", "2/3", 0], ["Sr", "6g", 0.2653, 0, 0.25], ["Rh", "6g", 0.6102, 0, 0.25]], "relaxed_in": "r²SCAN", "before_relaxation": {"source": "a calculated one from the Open Quantum Materials Database", "space_group": "P6_3/mcm", "cell": {"a": 8.864, "c": 6.776}, "sites": [["Sr", "4d", "1/3", "2/3", 0], ["Sr", "6g", 0.2638, 0, 0.25], ["Rh", "6g", 0.6087, 0, 0.25]]}}, "notes_on_the_results": {"notes": ["No lower state came from starting with parallel or opposed spins."]}, "run_times": {"relaxation_and_ground_state": ["The learned potential PET-MAD, first guess at the structure, which DFT may not use (16 atoms): 12 s on 4 vCPUs (AMD EPYC).", "r²SCAN single point, 7 runs (16 atoms): from 15 s (80 k-points, light settings) to 55 s (80 k-points, spin-polarised, light settings) on 4 vCPUs (Intel Xeon), summing to 4.6 min.", "r²SCAN single point, 5 runs: from 13 s (16 atoms, 288 k-points) to 42 s (32 atoms, 48 k-points, spin-polarised, light settings) on 16 vCPUs (Intel Xeon), summing to 2.1 min.", "r²SCAN relaxation (16 atoms, 150 k-points, 4 steps): 21 s on 16 vCPUs (Intel Xeon).", "r²SCAN single point with band energies (16 atoms, 150 k-points, bands at 68 k-points): 21 s on 16 vCPUs (Intel Xeon).", "Together these used 63 vCPU-minutes."]}}